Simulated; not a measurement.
{"formula": "C15H15ClN2O3", "space_group": "P-1", "property": "Bader charges", "method": {"name": "r²SCAN+rVV10, with Bader's analysis of the density", "program": "our DFT code", "known_error": "In our tests on over 100 crystals, our DFT code's and VASP's mean charges of an element differed by 0.01 e in the median, and by about 0.3 e at most, in perchlorates, where our DFT code's match a calculation with all the electrons."}, "notes": ["Sites are numbered by element in the order of the structure's list, and are given only where an element's atoms differ by 0.05 e or more.", "A Bader charge is not an oxidation state: in a salt it's usually smaller, and in an alloy it also counts how the atoms share the space.", "Our own script averages the atoms' charges, and gives any maximum of the density on a bond between two like atoms of a non-metal or metalloid to those atoms.", "The remaining notes are on the crystal's structure and ground state.", "In a crystal of molecules, the gap in r²SCAN+rVV10 was typically 35 to 45% narrower than by G₀W₀ in our tests."], "values": {"mean_charges_e": {"C": 0.36, "H": 0.07, "O": -1.22, "N": -1.3, "Cl": -0.23}, "charges_of_unlike_sites_e": {"C1": 0.03, "C2": 0.02, "C3": 0.01, "C4": 0.01, "C5": -0.01, "C6": 0.04, "C7": 0.03, "C8": -0.01, "C9": 0.02, "C10": 0.37, "C11": -0.01, "C12": 1.51, "C13": 0.01, "C14": 1.39, "C15": 1.98, "H1": 0.02, "H2": 0.11, "H3": 0.0, "H4": 0.01, "H5": -0.01, "H6": 0.02, "H7": 0.11, "H8": 0.09, "H9": 0.02, "H10": 0.02, "H11": 0.02, "H12": 0.11, "H13": 0.0, "H14": 0.53, "H15": 0.03, "O1": -1.22, "O2": -1.16, "O3": -1.27}, "mean_basin_volumes_Å3": {"C": 8.5, "H": 6.5, "O": 18.7, "N": 12.6, "Cl": 30.1}}, "structure": {"cell": {"a": 6.131, "b": 10.46, "c": 11.977, "alpha": 106.09, "beta": 98.75, "gamma": 106.2}, "sites": [["C", "2i", 0.0031, 0.3235, -0.0078], ["C", "2i", 0.0139, 0.9549, 0.8148], ["C", "2i", 0.0172, 0.8747, 0.597], ["C", "2i", 0.0864, 1.0016, 0.7119], ["C", "2i", 0.0671, 0.4908, 0.2304], ["C", "2i", 0.1497, 0.6101, 0.8323], ["C", "2i", 0.1787, 0.6928, 0.9502], ["C", "2i", 0.2186, 0.4234, 0.0558], ["C", "2i", 0.2479, 0.1291, 0.218], ["C", "2i", 0.2472, 0.2082, 0.4367], ["C", "2i", 0.2533, 0.5074, 0.175], ["C", "2i", 0.3063, 0.3341, 0.5505], ["C", "2i", 0.3184, 0.2553, 0.3334], ["C", "2i", 0.4887, 0.6073, 0.2369], ["C", "2i", 0.5104, 0.1902, 0.5898], ["H", "2i", 0.0044, 0.0783, 0.6973], ["H", "2i", 0.0254, 0.7398, 0.1006], ["H", "2i", 0.0577, 0.0465, 0.896], ["H", "2i", 0.0644, 0.9068, 0.5219], ["H", "2i", 0.1141, 0.8889, 0.836], ["H", "2i", 0.1086, 0.8015, 0.6095], ["H", "2i", 0.0888, 0.5547, 0.3223], ["H", "2i", 0.2942, 0.624, 0.7898], ["H", "2i", 0.2757, 0.0558, 0.7345], ["H", "2i", 0.2292, 0.3294, 0.3214], ["H", "2i", 0.294, 0.1664, 0.1452], ["H", "2i", 0.3616, 0.4357, 0.0126], ["H", "2i", 0.3489, 0.0595, 0.2281], ["H", "2i", 0.3795, 0.03, 0.4245], ["H", "2i", 0.507, 0.3132, 0.3592], ["O", "2i", 0.228, 0.4299, 0.5657], ["O", "2i", 0.3469, 0.3715, 0.8078], ["O", "2i", 0.363, 0.852, 0.3504], ["N", "2i", 0.3881, 0.1292, 0.4749], ["N", "2i", 0.4682, 0.3181, 0.6355], ["Cl", "2i", 0.4468, 0.8207, 0.0284]], "relaxed_in": "r²SCAN+rVV10", "starting_structure": "a measured one from the Crystallography Open Database"}, "ground_state": {"method": "r²SCAN+rVV10", "program": "our DFT code", "energy_above_hull_meV_per_atom": 203, "magnetic_order": "none"}, "notes_on_the_results": {"notes": ["The basins leave out 2% of the cell, where the density is under 0.001 electrons per bohr³.", "The remaining notes are on the crystal's structure and ground state.", "Its volume ends 7% smaller than in the measured structure from which it began. The calculation leaves out thermal and zero-point expansion."]}, "run_times": {"this_property": ["Our DFT code, r²SCAN+rVV10 single point with Bader charges (72 atoms, 72 k-points): 44 s on 16 vCPUs (AMD EPYC)."]}}